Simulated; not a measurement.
{"formula": "Ba11Cd6Sb12", "space_group": "C2/m", "property": "spin–orbit splittings at the band edges", "method": {"name": "r²SCAN with spin–orbit coupling", "program": "dft", "known_error": "In our tests on 11 semiconductors with no atom heavier than tellurium, r²SCAN's split-off energies were typically 5% under the measured ones (in Carrier and Wei, arXiv:cond-mat/0403409), while its gaps are usually too narrow, and its spin splittings have had only one test against measurement (Sakano et al., arXiv:1205.3005)."}, "notes": ["The bands, and so the gap, were made self-consistent with spin–orbit coupling, with no atom moved.", "The crystal has an inversion, which with time reversal keeps every level twofold, so no band's spins are split.", "The remaining notes are on the crystal's structure and ground state.", "With spin–orbit coupling a gap in r²SCAN+rVV10 is usually too narrow, so it needn't be nearer the real one than the gap without."], "caution": "The crystal's structure or ground state is in some doubt; see the notes after the results.", "structure": {"cell": {"a": 34.201, "b": 4.913, "c": 13.239, "beta": 109.7}, "sites": [["Ba", "2a", 0, 0, 0], ["Ba", "4i", 0.0177, 0, 0.6792], ["Ba", "4i", 0.1134, 0, 0.5095], ["Ba", "4i", 0.126, 0, 0.0204], ["Ba", "4i", 0.1989, 0, 0.3466], ["Ba", "4i", 0.2806, 0, 0.134], ["Cd", "4i", 0.2182, 0, 0.6717], ["Cd", "4i", 0.4007, 0, 0.2541], ["Cd", "4i", 0.4542, 0, 0.7612], ["Sb", "4i", 0.0862, 0, 0.2361], ["Sb", "4i", 0.1468, 0, 0.7829], ["Sb", "4i", 0.2934, 0, 0.8562], ["Sb", "4i", 0.3072, 0, 0.455], ["Sb", "4i", 0.4535, 0, 0.1201], ["Sb", "4i", 0.4579, 0, 0.493]], "relaxed_in": "r²SCAN+rVV10", "starting_structure": "a calculated one from the Materials Project"}, "values": {"r²SCAN_gap_without_the_coupling_eV": 0.48, "r²SCAN_gap_with_the_coupling_eV": 0.35, "valence_top_at": "Γ", "conduction_bottom_at": "Γ", "valence_spin_splitting_meV": 0, "valence_spin_splitting_coefficient_α_eV_Å": 0, "conduction_spin_splitting_meV": 0, "conduction_spin_splitting_coefficient_α_eV_Å": 0}, "ground_state": {"method": "r²SCAN+rVV10", "program": "dft", "energy_above_hull_meV_per_atom": 0, "magnetic_order": "none"}, "notes_on_the_results": {"notes": ["Without the coupling, neither edge is a threefold level that lies clear of the other bands, so no split-off energy is given.", "The remaining notes are on the crystal's structure and ground state.", "The ground state's band edges weren't searched for again with spin–orbit coupling, so its gap with that may be too wide.", "In r²SCAN+rVV10, a gap as narrow as this crystal's is often half the real one, or less."]}, "run_times": {"this_property": ["r²SCAN single point (29 atoms, 15 k-points): 28 s on 4 vCPUs (AMD EPYC).", "r²SCAN single point (29 atoms, 40 k-points): 19 s on 16 vCPUs (AMD EPYC).", "r²SCAN single point with band energies, 2 runs (29 atoms, 40 k-points): 33 s (bands at 12 k-points) and 69 s (bands at 76 k-points) on 16 vCPUs (AMD EPYC).", "r²SCAN+SOC single point with band energies (29 atoms, 20 k-points, with a search for the band edges over many further k-points): 1.7 min on 16 vCPUs (AMD EPYC).", "Together these used 61 vCPU-minutes."]}}